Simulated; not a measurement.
{"formula": "ZnBr2", "space_group": "I4_1/acd", "property": "point defect", "of": {"defect": "interstitial Br"}, "method": {"name": "r²SCAN+rVV10 supercell at one k-point, searched from several starting structures in PBEsol, corrected for its size, and set against HSE06's band edges", "program": "VASP 6.6.1, with our DFT code for the band edges and the permittivity, and pydefect 0.10.1 for the correction"}, "notes": ["Charges from +1 to −1 were calculated, in a supercell of 48 atoms whose images lie 11.2 Å apart. There, at one mean-value k-point, away from Γ, VASP relaxed eleven defect structures with PBEsol, and then, with r²SCAN+rVV10, the best at each charge that the defect held. A relaxation stops, often at its first step in the second functional, once it is predicted to gain under 4 meV more in the first or 8 meV in the second, and that gain is counted. One that runs out of steps may have up to 50 meV left. The size correction (after Kumagai and Oba) uses a static permittivity of 4.9 to 5.4 by axis.", "Br₂ is taken as no richer than at 1000 K and 1 bar, and all else is at 0 K.", "The remaining notes are on the crystal's structure and ground state.", "The gap of a halide in r²SCAN+rVV10 is typically 25 to 35% too narrow, by our tests."], "caution": "Some of these results are doubtful; see the notes after them.", "structure": {"origin_choice": 2, "cell": {"a": 11.204, "c": 21.837}, "sites": [["Zn", "32g", 0.1159, 0.1244, 0.3128], ["Br", "16d", 0, 0.25, 0.0042], ["Br", "16e", 0.2429, 0, 0.25], ["Br", "32g", 0.0082, -0.0015, 0.8755]], "relaxed_in": "r²SCAN+rVV10", "starting_structure": "a measured one from the Crystallography Open Database"}, "values": {"host_band_gap_eV": 4.51, "stable_charges": [1, 0, -1], "transition_levels": [{"charges": "+1/0", "above_valence_band_eV": 1.83, "below_conduction_band_eV": 2.68}, {"charges": "0/-1", "above_valence_band_eV": 2.12, "below_conduction_band_eV": 2.39}], "formation_energy_with_fermi_level_at_valence_band_top_eV": {"+1": 1.11, "0": 2.94, "-1": 5.07}, "formation_energy_with_fermi_level_in_mid_gap_eV": 2.81, "growth_for_these_energies": {"favours_the_defect": "most", "chemical_potentials_from_elements_at_0_K_eV": {"Br": -1.08}, "in_equilibrium_with": ["Br₂ gas at 1000 K and 1 bar"]}, "opposite_growth": {"chemical_potentials_from_elements_at_0_K_eV": {"Br": -1.52}, "in_equilibrium_with": ["elemental Zn"], "adds_to_formation_energy_eV": 0.44}, "unpaired_electrons": {"+1": 0, "0": 1, "-1": 0}, "capture_of_a_carrier": {"charge_before": 0, "captures": "electron", "zero_phonon_line_eV": 2.39, "relaxation_energy_eV": 1.24, "mean_phonon_energy_meV": 19, "huang_rhys_factor": 64.0, "classical_barrier_to_nonradiative_capture_eV": 0.26, "emission_peak_if_radiative_eV": 1.14, "emission_width_at_300_K_eV": 0.61}}, "ground_state": {"method": "r²SCAN+rVV10", "program": "our DFT code", "energy_above_hull_meV_per_atom": 0, "magnetic_order": "none"}, "notes_on_the_results": {"notes": ["Aligned by the mean electrostatic potential, HSE06's valence-band top lies 0.48 eV below r²SCAN+rVV10's, and its conduction-band bottom 0.30 eV above r²SCAN+rVV10's, whose gap is 3.73 eV with the supercell's settings. Unless it is said below, a deep level stays put while those edges move, so its depth changes by that edge's shift.", "At a charge of −1, it has 2 Zn at 2.45 Å, and one Br atom has moved 0.9 Å away from it. At a charge of 0, with one unpaired electron and 82% of the atoms' spin on two Br, it has 1 Zn at 2.47 Å and 2 Br at 2.78 to 3.01 Å, and one Br atom has moved 1.2 Å away from it. At a charge of +1, it has 2 Br at 2.53 Å, and 2 Br atoms have moved 0.6 to 0.7 Å away from it.", "From its element at 0 K, whatever else that would form, it costs 1.08 eV less.", "At a charge of 0 the defect can capture an electron from the conduction-band bottom, which frees 2.39 eV. The atoms then move, by 15.2 amu^½ Å in mass-weighted distance, and give 1.24 eV to phonons, so the emission peaks at 1.14 eV. Of that relaxation, 0.16 eV is the correction for the cell's size, mostly for the ions' polarisation beyond it. The motion and its forces are only those within the cell. By the forces that set off that motion, the phonons' mean energy is 19 meV, and so the Huang–Rhys factor is 64. That makes the band 0.37 eV wide at half its height in the cold, and 0.61 eV at 300 K. The two states' parabolas cross 0.26 eV up, which is the classical barrier to capture without light. Any error in HSE06's gap passes into these energies. Stiff modes rule the phonons' mean energy, so the Huang–Rhys factor is a lower bound. In our tests in GaN, this method's emission peaks were 0.15 to 0.9 eV too low.", "Each charge's spin was chosen at a k-point that splits degenerate levels, and in PBEsol unless another came close there, so a higher one may be the true one. Only its likeliest places were calculated, so a lower one may have been missed. Only the nearest neighbours are listed, so longer bonds may be left out. HSE06 often makes so wide a gap too narrow, by a few tenths of an eV or, in the widest, by over 2 eV, so levels may lie further from one edge or both than is given, and one just inside the true gap may be missed. The edges' error also passes into the formation energies of charged states, and of those with a shallow or localised carrier.", "Another form of this crystal is 1 meV per atom lower, so this one may be unstable to a distortion that this supercell can't hold."], "on_the_method": {"known_error": "This sort of defect wasn't checked systematically, but donors' levels deeper than 0.1 eV were 0.4 eV from measured ones on average, and anion vacancies' 0.6 eV; formation energies were 0.5 eV off for Schottky and Frenkel pairs, nearly all in halides, and a like calculation of neutral oxygen vacancies was 0.8 eV off."}}, "run_times": {"this_property": ["Our DFT code, r²SCAN single point (48 atoms, 2×2×2 k-mesh): 24 s on 4 vCPUs (AMD EPYC).", "Our DFT code, r²SCAN single point (48 atoms, 32 k-points): 14 s on 16 vCPUs (AMD EPYC).", "Our DFT code, r²SCAN single point with band energies, 3 runs (48 atoms): from 7 s (2×2×2 k-mesh, bands at 3 k-points) to 24 s (2×2×2 k-mesh, bands at 20 k-points) on 16 vCPUs (AMD EPYC), summing to 40 s.", "Our DFT code, HSE06 single point (48 atoms, 9 k-points): 2.9 min on 32 vCPUs (Intel Xeon).", "Our DFT code, r²SCAN DFPT Γ-point phonons, permittivity and Born charges with their ground state (48 atoms, 2×2×2 k-mesh, further k-points of its own for the field's response): 82 s on 16 vCPUs (AMD EPYC).", "pydefect, finite-size charge corrections, 13 runs: 2 s each on 4 vCPUs, summing to 26 s.", "Its runs, timed or not, include those on the perfect crystal, and any on an element, but not those behind its hull of competing phases."]}}